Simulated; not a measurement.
{"formula": "C7H7CuNO6", "space_group": "C2/c", "property": "band gap and magnetic moments under pressure", "method": {"name": "r²SCAN+rVV10, from cells of slightly less and more volume with the shape and atoms relaxed, at 0 K", "program": "dft", "known_error": "In our tests of r²SCAN on nine mostly stiff crystals without moments, the gap's dE/d ln V was on average 1.0 eV from the measured one and its dE/dP 7 meV per GPa, though a soft crystal's error per GPa can be many times that, and those tests say nothing of a magnet's slopes."}, "notes": ["Its molecules, chains or layers are only weakly bound to one another, so the modulus, and any slope per GPa, is rough.", "The remaining notes are on the crystal's structure and ground state.", "r²SCAN binds monovalent Cu in oxides too weakly against divalent Cu and the metal, by about 0.1 eV for each Cu atom in our test against measurement. So it makes Cu₂O unstable against CuO and Cu, though the real one is stable.", "Without a U, the gap in r²SCAN+rVV10 of a compound with moments on an open d shell can be several times too narrow.", "r²SCAN+rVV10 can choose the wrong magnetic order, or give one to a crystal that really has none."], "caution": "The crystal's structure or ground state is in some doubt; see the notes after the results.", "structure": {"cell": {"a": 10.082, "b": 11.804, "c": 6.843, "beta": 105.83}, "sites": [["N", "4e", 0, 0.1606, 0.25], ["H", "4e", 0, 0.8343, 0.25], ["H", "8f", -0.0773, 0.4056, 0.8874], ["H", "8f", 0.1096, 0.2746, 0.6004], ["H", "8f", 0.1959, 0.1532, 0.2147], ["Cu", "4e", 0, 0.3376, 0.25], ["C", "4e", 0, 0.926, 0.25], ["C", "8f", 0.1108, 0.1028, 0.2336], ["C", "8f", 0.1167, 0.0148, 0.7389], ["C", "8f", 0.2438, 0.0778, 0.7297], ["O", "8f", 0.0406, 0.3342, 0.5428], ["O", "8f", 0.1444, 0.4761, 0.2484], ["O", "8f", 0.2345, 0.1825, 0.7005]], "relaxed_in": "r²SCAN+rVV10", "starting_structure": "a measured one from the Crystallography Open Database"}, "values": {"gap_slope_with_pressure_meV_per_GPa": 43.3, "gap_slope_with_log_volume_eV": -1.1, "least_direct_gap_slope_with_log_volume_eV": -1.1, "log_moment_slope_with_log_volume": 0.03, "hydrostatic_bulk_modulus_GPa": 25.5}, "ground_state": {"method": "r²SCAN+rVV10", "program": "dft", "energy_above_hull_meV_per_atom": 157, "band_gap_eV": 1.59, "magnetic_order": "ferromagnetic", "kind_of_order_is_decided_in_this_method": false}, "notes_on_the_results": {"notes": ["With 2% less and more volume (steps of 0.02 in ln V), and the shape and atoms relaxed, in the same magnetic order, the pressure changes by +0.56 and −0.46 GPa, which is a bulk modulus of 25.5 GPa. Each 1% of volume changes a by 0.12%, b by 0.00% and c by 0.86%, and the angles too.", "The r²SCAN+rVV10 gap changes by +24 meV when squeezed and by −20 meV when stretched, so dE/d ln V is −1.10 eV and dE/dP is 43.3 meV per GPa.", "The gap stays direct, so the least direct gap has nearly the same slope.", "The integral of the spin density's size, which is 0.05 μB per atom, changes by −0.07% when squeezed and by +0.07% when stretched, so d ln m/d ln V is 0.03. The net moment doesn't change.", "The remaining notes are on the crystal's structure and ground state.", "Its volume ends 10% smaller than in the measured structure from which it began. The calculation leaves out thermal and zero-point expansion.", "The magnetic order is undecided, since the lowest states are too close to rank with confidence.", "The gap depends on the order: in r²SCAN+rVV10 and on the same k-points, another state, with opposed spins and no net moment, has a gap that is 0.14 eV wider."]}, "run_times": {"this_property": ["r²SCAN+rVV10 relaxation in a fixed cell, 9 runs (44 atoms, 96 k-points, spin-polarised): from 35 s (2 steps) to 1.8 min (8 steps) on 16 vCPUs (AMD EPYC), summing to 9.8 min.", "r²SCAN+rVV10 single point with band energies, 3 runs (44 atoms, 96 k-points, spin-polarised): from 29 s (bands at 50 k-points) to 35 s (bands at 48 k-points) on 16 vCPUs (AMD EPYC), summing to 97 s.", "Together these used 3.0 vCPU-hours."]}}